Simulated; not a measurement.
{"formula": "Cs2PdH2", "space_group": "I4/mmm", "property": "band gap", "method": {"name": "HSE06, without phonons or spin–orbit coupling, but for the values that name the coupling", "program": "dft", "known_error": "In our tests on nine compounds of Pd, Pt or Ir without moments, none an oxide, fluoride or chloride, HSE06 missed the measured gap by 0.3 eV on average, either way."}, "notes": ["HSE06's band edges were sought on its k-mesh, at points where the ground state's bands lie at or near their edges, and where its own levels pointed to a narrower gap. So a place that symmetry doesn't fix is usually taken from those bands, and is only rough.", "Coordinates of k are in the reciprocal axes of the conventional cell."], "values": {"band_gap_eV": 2.06, "gap_type": "indirect", "valence_top_at": "zone-boundary point k = (0.5, 0.5, 0.5)", "conduction_bottom_at": "near k = (0.46, 0, 0)", "least_direct_gap_eV": 2.11, "least_direct_gap_at": "near k = (0.46, 0, 0)", "band_gap_with_spin_orbit_eV": 2.04}, "structure": {"cell": {"a": 4.422, "c": 13.177}, "sites": [["Cs", "4e", 0, 0, 0.3606], ["Pd", "2a", 0, 0, 0], ["H", "4e", 0, 0, 0.1279]], "relaxed_in": "r²SCAN+rVV10", "starting_structure": "a calculated one, made by putting other elements into a structure from the Materials Project or the Crystallography Open Database and relaxing it with the learned potential PET-OMat"}, "ground_state": {"method": "r²SCAN+rVV10", "program": "dft", "energy_above_hull_meV_per_atom": 0, "band_gap_eV": 1.58, "magnetic_order": "none"}, "notes_on_the_results": {"notes": ["The gap with spin–orbit coupling is HSE06's, less the 0.02 eV that the coupling takes from the gap in r²SCAN on this structure."]}, "run_times": {"this_property": ["HSE06 single point with band energies (5 atoms, 75 k-points, bands at 4 k-points): 4 s on 16 vCPUs (AMD EPYC).", "r²SCAN single point, 2 runs (5 atoms): 4 s (75 k-points) and 8 s (288 k-points) on 4 vCPUs (Intel Xeon).", "r²SCAN single point with band energies, 3 runs (5 atoms, 75 k-points): from 5 s (bands at 30 k-points) to 9 s (bands at 22 k-points) on 4 vCPUs (Intel Xeon), summing to 20 s.", "r²SCAN+SOC single point with band energies (5 atoms, 75 k-points, with a search for the band edges over many further k-points): 7 s on 16 vCPUs (Intel Xeon).", "Together these used 5.1 vCPU-minutes.", "Of these, the runs added for a study of the band edges with spin–orbit coupling (methods run: r²SCAN, r²SCAN+SOC) used 4.0 vCPU-minutes.", "A calculation may also rest on runs that weren't added for it."]}}